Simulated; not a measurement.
{"material": "amorphous SiO₂/largely crystalline HfO₂ with an oxide layer of 50% Eu and 50% Rb", "family": "dipole layers between amorphous silica and largely crystalline hafnia", "design": {"dopant": "Eu", "codopant": "Rb", "share": 50}, "added_cations_1e14_per_cm2": {"Eu": 3.63, "Rb": 3.63}, "method": "Learned potentials made this structure. NEP89 quenched the two films, and PET-MAD relaxed them, and then, with every mass set to 25 u, melted the middle of the stack at 5000 K, held it at 3200 K for 4.5 ps, cooled it to 1400 K in 9 ps and then to 100 K, and relaxed it. r²SCAN in VASP at 420 eV (PAW, Γ point, dipole correction) then relaxed it for up to 12 steps, towards 0.12 eV/Å. Atoms tagged 0 stayed where the potentials put them, and those tagged 2 moved as one body. A threshold shift is the vacuum step of a blank, which is the same stack with a layer of HfO₂, less this stack's. The learned potential is poor for open 4f shells, so it melted Y in place of Eu, and only the DFT relaxation tells the two apart. There Eu is trivalent, with its 4f electrons held in the core, so their levels are left out of the gap. Our DFT code has no PAW file of Eu, Gd or Yb with 4f in the core, so VASP calculated these cells. The undoped ones are our DFT code's.", "check_against_measurements": "This method missed its check: for six elements, differences between mean shifts were 0.32 V off, where 0.25 was allowed and predicting no change gives 0.44. That supports a large change's direction, and not its size. The other quantities are unchecked. No measured shift was compared for Eu. No measured shift was compared for Rb.", "limits": "There is no silicon channel, gate metal or fixed charge, and the layer was put at the interface by hand. The potentials have no explicit long-range electrostatics. PET-MAD's energies favour large dipoles more than r²SCAN's do, so it probably exaggerates differences between layers. The slab's free faces can set its gap. The melt's height is fixed by an assumed volume for each oxide, which the added thickness mostly repeats.", "note": "This is one small glass. Its step scatters from glass to glass by 0.6 to 1.2 V, depending on the layer, so only the mean of many is a prediction. A state's shares are of its weight inside VASP's PAW spheres, and another division would give other shares.", "zero_of_the_shifts": "The blank only adds HfO₂ to HfO₂, which should shift nothing, yet its vacuum step lies 0.26 ± 0.05 V from that of the stack with no layer, for an unknown cause. So the zero of these shifts is unsure by about that much, and those from the blank were mostly more negative than the measured ones.", "threshold_shift_of_all_cells_V": {"mean": -1.35, "standard_error": 0.097, "cells": 124, "mean_from_the_stack_with_no_layer": -1.085}, "r2SCAN": {"vacuum_step_hafnia_less_silica_eV": 0.798, "slab_gap_eV": 3.402, "highest_filled_state_shares": {"O": 0.95, "Si": 0.0, "Hf": 0.05, "Eu": 0.0, "Rb": 0.0}, "lowest_empty_state_shares": {"O": 0.59, "Si": 0.38, "Hf": 0.0, "Eu": 0.01, "Rb": 0.01}, "threshold_shift_V": -2.659, "largest_force_left_eV_per_angstrom": 0.64, "dopants": {"Eu": {"effective_coordination_number": 5.2, "oxygen_bond_angstrom": 2.28, "share_of_its_oxygens_on_Si": 0.32, "share_of_its_oxygens_on_Hf": 0.79}, "Rb": {"effective_coordination_number": 5.74, "oxygen_bond_angstrom": 2.889, "share_of_its_oxygens_on_Si": 0.59, "share_of_its_oxygens_on_Hf": 0.41}}, "Si_O_Si_bridges": 45, "oxygens_on_one_Si": 6, "O_O_bonds": 0}, "structure_from_the_learned_potentials": {"cell_angstrom": [10.5, 10.5, 29.0], "elements": "O O O O Si O Si O O O O O Si O O Si Si Si O Si Si O O O Si O Si O O Si O O O Si O O O O O Si Si O O Si O O O O O Si Si O O O O O O Si Si O Si O O O Si Si O O Si O O Si O Hf Hf O O O O O O O O O O O O Hf O O Hf Hf O O O Hf Hf O O Hf O Hf Hf O Hf Hf Hf Hf O O Hf O Hf O O O O O O O O O O Hf O O O O Hf Hf Hf Hf O O O O Hf O Hf O O Hf O O O Eu O Eu O Rb O Rb Rb Eu O O O Eu Rb O", "tags": "0100111100100001010001101111000100100000111011001000101111110001101011012121122222111221122212221112111211211122221211112111212221121222222121111111111111111111", "positions_angstrom": [[7.958, 3.794, 7.545], [6.159, 8.738, 10.003], [5.118, 6.359, 5.245], [9.864, 5.05, 5.994], [2.887, 9.696, 9.436], [0.852, 2.856, 9.705], [3.298, 4.74, 10.743], [7.029, 10.01, 12.257], [9.252, 0.925, 7.696], [0.346, 1.408, 5.563], [4.868, 5.041, 11.058], [6.62, 9.999, 7.559], [1.799, 3.466, 8.507], [5.679, 4.941, 7.333], [5.818, 0.955, 5.386], [1.68, 7.512, 11.019], [1.825, 1.175, 6.241], [6.002, 8.842, 11.672], [1.164, 7.209, 6.452], [4.845, 2.131, 5.936], [5.746, 4.946, 5.701], [6.431, 3.578, 9.665], [6.284, 3.12, 12.434], [1.703, 10.051, 6.246], [1.574, 3.041, 12.724], [10.337, 8.687, 14.575], [7.972, 6.648, 11.75], [7.571, 5.049, 11.664], [5.318, 7.782, 7.574], [0.31, 5.913, 7.026], [3.46, 8.271, 5.9], [2.822, 3.716, 11.889], [8.858, 8.914, 8.725], [5.643, 9.071, 8.508], [2.663, 8.754, 10.711], [2.117, 8.838, 8.325], [7.311, 4.863, 5.236], [4.976, 3.59, 5.184], [1.847, 2.175, 7.529], [2.095, 8.552, 6.726], [9.5, 7.534, 9.283], [9.536, 9.356, 12.056], [8.126, 0.434, 10.183], [9.296, 1.217, 6.066], [6.648, 7.429, 12.202], [3.154, 3.974, 9.285], [4.357, 10.012, 8.826], [9.771, 6.56, 8.051], [8.368, 6.917, 10.223], [6.4, 3.652, 8.017], [5.002, 7.804, 5.974], [8.697, 2.614, 5.49], [0.383, 7.618, 10.08], [8.28, 0.032, 5.517], [0.069, 0.26, 9.823], [8.871, 1.413, 12.525], [2.46, 6.116, 10.77], [9.165, 0.002, 9.024], [8.471, 0.081, 11.778], [1.162, 7.707, 12.536], [6.719, 10.214, 5.921], [3.318, 1.574, 5.663], [5.481, 2.404, 7.446], [1.307, 1.586, 11.954], [1.104, 1.375, 10.36], [8.514, 4.124, 6.048], [2.49, 0.719, 9.81], [6.064, 8.851, 5.297], [6.232, 4.175, 11.205], [4.627, 9.229, 12.273], [1.253, 4.799, 7.758], [10.175, 8.209, 13.087], [6.087, 2.364, 21.992], [8.792, 9.254, 19.53], [7.552, 2.361, 23.385], [5.878, 7.598, 16.463], [10.038, 4.091, 20.131], [0.834, 5.864, 21.995], [0.834, 9.368, 21.992], [0.836, 2.367, 22.002], [8.81, 9.377, 21.794], [3.598, 7.618, 23.751], [7.494, 4.14, 20.104], [1.962, 2.857, 17.208], [7.532, 5.426, 15.086], [6.404, 4.109, 23.814], [3.561, 9.378, 21.795], [0.696, 4.101, 18.288], [4.539, 2.416, 18.168], [3.596, 4.116, 23.762], [4.974, 7.612, 22.285], [7.556, 5.861, 23.384], [9.912, 5.719, 18.073], [1.159, 7.616, 23.804], [8.812, 2.365, 21.802], [4.968, 0.614, 22.284], [8.666, 4.293, 16.349], [4.439, 9.474, 18.065], [5.044, 5.765, 18.161], [10.218, 0.617, 22.287], [4.732, 0.625, 20.144], [5.85, 5.641, 16.183], [5.861, 7.931, 18.442], [6.409, 7.612, 23.81], [3.278, 9.514, 19.736], [5.653, 0.679, 17.994], [7.556, 9.366, 23.381], [3.275, 2.292, 19.71], [9.551, 0.614, 20.082], [2.175, 0.64, 19.48], [2.306, 5.864, 23.381], [6.083, 9.363, 21.995], [2.305, 2.365, 23.389], [8.844, 4.116, 23.758], [7.495, 5.344, 17.849], [1.152, 0.614, 23.813], [2.112, 3.948, 19.709], [2.016, 5.572, 17.484], [6.394, 3.618, 16.676], [7.034, 9.698, 18.481], [8.843, 0.613, 23.759], [9.989, 7.564, 20.071], [4.692, 4.036, 20.2], [6.058, 3.887, 18.715], [6.401, 0.614, 23.81], [7.484, 7.496, 19.583], [3.594, 0.617, 23.758], [1.156, 4.118, 23.816], [10.221, 7.617, 22.282], [8.745, 2.437, 19.708], [8.611, 5.82, 19.646], [10.22, 4.113, 22.29], [0.166, 4.41, 15.887], [8.811, 5.867, 21.798], [8.848, 7.618, 23.751], [3.564, 5.862, 21.798], [2.305, 9.369, 23.379], [3.561, 2.369, 21.803], [4.968, 4.11, 22.289], [9.49, 2.94, 17.86], [6.085, 5.86, 21.999], [2.246, 4.131, 15.801], [4.703, 7.733, 20.122], [9.813, 9.194, 17.879], [8.234, 2.8, 15.005], [0.586, 7.509, 17.948], [7.034, 1.965, 18.816], [3.319, 5.872, 19.527], [9.173, 6.891, 12.798], [0.026, 0.9, 16.054], [5.784, 0.822, 16.021], [4.919, 1.268, 10.976], [3.048, 9.11, 14.281], [5.999, 2.594, 14.902], [0.259, 3.93, 12.697], [2.223, 7.889, 19.218], [2.127, 2.821, 14.234], [8.732, 3.449, 13.008], [7.61, 9.16, 15.141], [4.252, 4.662, 15.366]]}, "structure_after_r2SCAN": {"cell_angstrom": [10.5, 10.5, 29.0], "elements": "O O O O Si O Si O O O O O Si O O Si Si Si O Si Si O O O Si O Si O O Si O O O Si O O O O O Si Si O O Si O O O O O Si Si O O O O O O Si Si O Si O O O Si Si O O Si O O Si O Hf Hf O O O O O O O O O O O O Hf O O Hf Hf O O O Hf Hf O O Hf O Hf Hf O Hf Hf Hf Hf O O Hf O Hf O O O O O O O O O O Hf O O O O Hf Hf Hf Hf O O O O Hf O Hf O O Hf O O O Eu O Eu O Rb O Rb Rb Eu O O O Eu Rb O", "tags": "0100111100100001010001101111000100100000111011001000101111110001101011012121122222111221122212221112111211211122221211112111212221121222222121111111111111111111", "positions_angstrom": [[7.958, 3.794, 7.545], [6.206, 8.783, 9.977], [5.118, 6.359, 5.245], [9.864, 5.05, 5.994], [2.898, 9.645, 9.491], [0.865, 2.829, 9.702], [3.212, 4.74, 10.743], [7.032, 10.024, 12.223], [9.252, 0.925, 7.696], [0.346, 1.408, 5.563], [4.753, 5.173, 10.981], [6.62, 9.999, 7.559], [1.799, 3.466, 8.507], [5.679, 4.941, 7.333], [5.818, 0.955, 5.386], [1.566, 7.472, 11.088], [1.825, 1.175, 6.241], [5.96, 8.915, 11.63], [1.164, 7.209, 6.452], [4.845, 2.131, 5.936], [5.746, 4.946, 5.701], [6.39, 3.664, 9.631], [5.93, 3.09, 12.236], [1.703, 10.051, 6.246], [1.667, 2.892, 12.796], [10.026, 8.389, 14.677], [7.824, 6.622, 11.7], [7.416, 5.034, 11.673], [5.318, 7.782, 7.574], [0.31, 5.913, 7.026], [3.46, 8.271, 5.9], [2.803, 3.613, 11.821], [8.858, 8.914, 8.725], [5.643, 9.071, 8.508], [2.605, 8.644, 10.713], [2.117, 8.838, 8.325], [7.311, 4.863, 5.236], [4.976, 3.59, 5.184], [1.847, 2.175, 7.529], [2.095, 8.552, 6.726], [9.433, 7.506, 9.29], [9.534, 9.352, 12.161], [8.278, 0.48, 10.263], [9.296, 1.217, 6.066], [6.55, 7.477, 12.142], [3.141, 3.999, 9.265], [4.357, 10.012, 8.826], [9.771, 6.56, 8.051], [8.258, 6.868, 10.168], [6.4, 3.652, 8.017], [5.002, 7.804, 5.974], [8.697, 2.614, 5.49], [0.275, 7.61, 10.144], [8.28, 0.032, 5.517], [0.175, 0.201, 9.731], [8.871, 1.383, 12.711], [2.251, 6.026, 10.84], [9.216, -0.006, 9.035], [8.5, 0.095, 11.881], [1.05, 7.705, 12.605], [6.719, 10.214, 5.921], [3.318, 1.574, 5.663], [5.481, 2.404, 7.446], [1.199, 1.545, 11.946], [1.14, 1.343, 10.346], [8.514, 4.124, 6.048], [2.559, 0.684, 9.903], [6.064, 8.851, 5.297], [6.066, 4.231, 11.156], [4.577, 9.424, 12.115], [1.253, 4.799, 7.758], [10.029, 8.102, 13.124], [4.545, 2.45, 21.396], [7.341, 9.286, 18.99], [6.01, 2.447, 22.789], [4.556, 7.809, 15.945], [8.568, 4.211, 19.552], [-0.708, 5.95, 21.399], [-0.708, 9.454, 21.396], [-0.705, 2.453, 21.406], [7.268, 9.463, 21.198], [2.056, 7.704, 23.155], [6.03, 4.235, 19.514], [0.529, 3.011, 16.584], [6.218, 5.649, 14.624], [4.862, 4.195, 23.218], [2.019, 9.464, 21.2], [-0.717, 4.177, 17.714], [3.117, 2.509, 17.576], [2.054, 4.202, 23.166], [3.432, 7.698, 21.689], [6.014, 5.947, 22.788], [8.484, 5.783, 17.409], [-0.383, 7.703, 23.208], [7.27, 2.451, 21.207], [3.426, 0.7, 21.688], [7.217, 4.501, 15.914], [2.991, 9.592, 17.479], [3.623, 5.942, 17.583], [8.676, 0.703, 21.691], [3.226, 0.725, 19.554], [4.432, 5.868, 15.613], [4.401, 8.058, 17.924], [4.867, 7.698, 23.214], [1.779, 9.61, 19.12], [4.234, 0.779, 17.499], [6.015, 9.452, 22.785], [1.825, 2.396, 19.094], [8.072, 0.694, 19.475], [0.719, 0.753, 18.782], [0.764, 5.95, 22.785], [4.542, 9.449, 21.399], [0.763, 2.451, 22.793], [7.302, 4.202, 23.162], [6.041, 5.449, 17.348], [-0.39, 0.7, 23.217], [0.634, 4.02, 19.134], [0.582, 5.612, 16.824], [4.867, 3.845, 16.03], [5.558, 9.816, 18.074], [7.301, 0.699, 23.163], [8.483, 7.621, 19.546], [3.204, 4.13, 19.588], [4.59, 4.016, 18.129], [4.859, 0.7, 23.214], [6.008, 7.563, 19.015], [2.052, 0.703, 23.162], [-0.386, 4.204, 23.22], [8.679, 7.703, 21.686], [7.284, 2.545, 19.128], [7.199, 5.925, 19.076], [8.678, 4.2, 21.694], [-1.27, 4.497, 15.122], [7.269, 5.953, 21.202], [7.306, 7.704, 23.155], [2.022, 5.948, 21.202], [0.763, 9.455, 22.783], [2.019, 2.455, 21.207], [3.426, 4.196, 21.693], [8.12, 3.036, 17.328], [4.543, 5.946, 21.403], [0.949, 4.344, 15.205], [3.167, 7.864, 19.543], [8.225, 9.147, 17.257], [7.042, 2.867, 14.735], [-0.766, 7.602, 16.9], [5.611, 2.125, 18.17], [1.81, 6.015, 18.915], [9.066, 6.812, 12.701], [-1.037, 0.842, 16.085], [4.592, 0.788, 15.566], [5.283, 1.259, 10.501], [2.8, 9.416, 14.306], [4.802, 2.543, 14.353], [0.369, 3.807, 13.167], [0.728, 8.064, 18.409], [2.375, 2.622, 14.217], [8.491, 3.458, 13.211], [6.578, 9.303, 15.027], [2.671, 5.369, 14.827]]}, "run_times": ["melt and quench of 2 cells with the learned potential PET-MAD, 64 runs (160 atoms): 1,997 to 6,272 s each on 4 vCPUs (AMD EPYC, Intel Xeon).", "r²SCAN relaxation in VASP, 124 runs (160 atoms): 859 to 5,820 s each on 16 vCPUs (AMD EPYC, Intel Xeon).", "HSE06 single point in VASP, 4 runs (160 atoms): 1,174 to 1,704 s each on 16 vCPUs (AMD EPYC).", "r²SCAN relaxation in VASP, with no result as it passed its time limit: 24,004 s on 16 vCPUs (AMD EPYC)."]}